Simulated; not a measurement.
{"material": "amorphous Sn₆₆In₁₆Si₁₂Zn₆ oxide", "family": "amorphous oxide semiconductors", "design": {"base": "Sn", "second": "Zn", "second_percent": 6, "third": "In", "third_percent": 16, "fourth": "Si", "fourth_percent": 12}, "nominal_atomic_percent": {"In": 5.59, "O": 65.03, "Si": 4.2, "Sn": 23.08, "Zn": 2.1}, "method": "One cell of this glass, which learned potentials quenched from the melt and DFT then relaxed. One cell's values scatter about the glass's. Springs kept the hot anions from pairing. So fast a quench leaves more disorder than a real glass has, and the composition may really crystallise or unmix. VASP then calculated the cells in r²SCAN+rVV10 at one k-point, without spin. A cell counts as relaxed if no force is over 0.15 eV/Å. A learned potential proposes how the ions follow a strain or a field, and directions in which it slides are pinned. That can leave one cell's modulus a fifth too high. The moduli are Voigt's averages, an upper bound. Neighbours are counted within 1.32 times the cation's usual distance to its three nearest anions, and their means are over the cations. The mean bond length averages each kind of bond's median. The formation energy is from the elements' crystals and molecules, whose runs had their own cutoff and k-meshes, with no correction. The electrons' responses are plain r²SCAN's. ε∞ is from our DFT code, by perturbation theory on a 3×3×3 mesh, with the cells as VASP had relaxed them. The ions' part of κ is VASP's, with Born charges from a finite field at one k-point. The spectrum is VASP's, of independent electrons on a 3×3×3 mesh, with the empty bands raised by HSE06's shift. Tauc's line is fitted where α is 30,000 to 200,000 per cm, and no gap is given where it ends well below the cells' lowest transitions. The index is at 633 nm, from our DFT code's ε∞, with that spectrum's dispersion.", "check_against_measurements": {"summary": "Against measurements on dense films and bulk glasses of oxides and oxynitrides, this method's mean error, and its root-mean-square error in a change, were: density 1% low and 5% (45 cases); Young's modulus 18% low and 21% (29 cases); index 1% high and 3% (34 cases); dielectric constant κ 3% low and 37% (76 cases); Tauc gap 13% low and 23% (31 cases, and 1 with no value). Over amorphous materials of all sorts, they were 1% high and 2% for 50 bond lengths, and 1% high and 13% for 53 coordination numbers. No formation energy or thermal conductivity was compared. Those cases had ε∞ from VASP's finite field at one k-point, so the index and κ with our DFT code's ε∞ haven't been compared with measurements.", "properties": {"density": {"bar": "met", "least_change_taken_as_resolved": "12%"}, "Young's modulus": {"bar": "missed, with an error in a change of 21% (23% among films), against a bar of 11% and 64% for predicting no change", "least_change_taken_as_resolved": "26%"}, "refractive index": {"bar": "missed, with an error in a change of 4.1% among films, against a bar of 3.5% and 19% for predicting no change", "least_change_taken_as_resolved": "7%"}, "dielectric constant κ": {"bar": "missed, with an error in a change of 37% (45% among films), against a bar of 15% and 90% for predicting no change", "least_change_taken_as_resolved": "57%"}, "mean bond length": {"bar": "missed, with an error in a change of 2.7% among films, against a bar of 2% and 22% for predicting no change", "least_change_taken_as_resolved": "4%"}, "mean coordination number": {"bar": "missed, with an error in a change of 13% (15% among films), against a bar of 10% and 69% for predicting no change", "least_change_taken_as_resolved": "17%"}}}, "atoms_in_the_cell": {"In": 4, "O": 64, "Si": 5, "Sn": 23, "Zn": 2}, "density_g_per_cm3": 6.17, "youngs_modulus_gpa": 119.979, "mean_coordination": 5.676, "mean_bond_length_angstrom": 2.041, "formation_energy_ev_per_atom": -1.899, "static_dielectric_constant": 14.659, "refractive_index": 2.09, "tauc_gap_ev": 2.465, "bulk_modulus_gpa": 110.53, "shear_modulus_gpa": 45.478, "electronic_dielectric_constant": 4.14, "hse06_gap_between_levels_at_gamma_ev": 1.989, "failures": [], "structure_from_the_learned_potential": {"cubic_cell_side_angstrom": 10.67, "positions_angstrom": {"In": [[5.118, 10.331, 6.812], [2.175, 5.773, 6.636], [8.154, 3.545, 9.771], [9.218, 6.262, 8.951]], "O": [[4.156, 10.494, 8.642], [5.953, 0.608, 10.463], [1.912, 0.311, 3.451], [5.196, 8.108, 9.025], [3.685, 7.27, 5.199], [5.506, 1.599, 6.386], [10.027, 0.283, 4.343], [8.469, 5.548, 2.916], [0.895, 4.248, 7.404], [8.745, 4.509, 7.796], [0.308, 9.38, 1.621], [10.185, 2.8, 10.087], [6.615, 3.698, 5.854], [0.51, 6.789, 8.561], [1.479, 7.648, 6.346], [0.725, 2.342, 5.26], [9.505, 7.594, 2.065], [4.624, 3.367, 0.497], [0.708, 5.471, 2.191], [8.211, 10.144, 2.366], [3.767, 9.237, 0.323], [5.586, 10.41, 2.581], [8.0, 7.166, 7.462], [5.679, 8.037, 3.646], [9.07, 7.75, 10.415], [3.37, 5.787, 8.468], [6.857, 1.96, 3.399], [5.9, 8.447, 6.249], [5.837, 4.994, 7.782], [8.486, 0.466, 10.197], [2.188, 0.732, 10.205], [9.79, 9.624, 7.17], [8.771, 3.214, 4.618], [1.2, 5.097, 4.768], [6.131, 6.087, 5.173], [3.514, 4.383, 5.875], [6.452, 7.888, 1.003], [9.719, 3.004, 2.337], [0.434, 1.072, 1.314], [3.662, 1.029, 1.547], [4.246, 6.007, 0.347], [0.638, 1.282, 8.185], [3.971, 10.098, 5.041], [4.027, 2.52, 4.264], [7.008, 10.215, 8.087], [9.408, 5.633, 5.507], [7.011, 2.192, 8.703], [8.481, 8.4, 4.683], [2.592, 8.32, 8.906], [1.69, 4.332, 10.295], [3.849, 5.021, 2.673], [9.092, 1.895, 6.725], [1.689, 3.043, 2.534], [3.677, 2.682, 8.507], [6.315, 4.966, 1.812], [0.583, 8.032, 3.993], [7.129, 5.719, 9.955], [1.598, 10.099, 6.385], [3.061, 8.911, 2.72], [7.223, 10.573, 5.458], [1.145, 7.352, 0.49], [7.485, 2.709, 0.976], [0.202, 9.442, 9.82], [9.3, 5.082, 0.203]], "Si": [[10.459, 8.239, 0.52], [3.949, 9.066, 9.373], [5.289, 7.424, 5.096], [4.735, 4.725, 1.367], [7.17, 0.677, 9.242]], "Sn": [[4.844, 8.504, 1.888], [7.88, 6.493, 1.14], [2.057, 6.253, 9.872], [10.356, 6.146, 3.696], [3.974, 0.762, 3.528], [7.954, 8.984, 6.604], [7.471, 5.45, 6.427], [7.072, 0.856, 1.561], [0.874, 8.745, 7.908], [2.329, 8.8, 4.82], [7.417, 1.903, 5.483], [10.109, 3.773, 6.143], [9.756, 9.226, 3.316], [0.264, 3.959, 1.017], [4.036, 1.653, 10.255], [0.35, 1.748, 3.282], [2.744, 4.022, 3.945], [7.809, 3.67, 2.79], [2.079, 10.403, 1.379], [0.022, 0.689, 6.348], [4.863, 3.394, 6.947], [10.563, 0.821, 10.022], [5.286, 6.171, 9.264]], "Zn": [[6.965, 9.515, 3.825], [1.634, 3.003, 8.648]]}}, "structure_relaxed_by_dft": {"cubic_cell_side_angstrom": 10.647, "positions_angstrom": {"In": [[5.099, 10.289, 6.795], [2.164, 5.766, 6.636], [8.114, 3.536, 9.752], [9.209, 6.241, 8.925]], "O": [[4.158, 10.495, 8.628], [5.94, 0.612, 10.441], [1.919, 0.304, 3.455], [5.194, 8.102, 8.999], [3.665, 7.243, 5.186], [5.482, 1.574, 6.349], [10.014, 0.28, 4.339], [8.46, 5.541, 2.915], [0.885, 4.247, 7.406], [8.72, 4.481, 7.784], [0.303, 9.383, 1.616], [10.144, 2.799, 10.066], [6.603, 3.677, 5.834], [0.522, 6.767, 8.557], [1.45, 7.63, 6.325], [0.738, 2.342, 5.253], [9.488, 7.588, 2.039], [4.6, 3.393, 0.479], [0.709, 5.46, 2.191], [8.205, 10.136, 2.358], [3.759, 9.231, 0.32], [5.565, 10.371, 2.552], [7.978, 7.144, 7.45], [5.66, 8.001, 3.624], [9.058, 7.738, 10.377], [3.367, 5.779, 8.463], [6.821, 1.953, 3.394], [5.888, 8.407, 6.229], [5.822, 4.977, 7.765], [8.47, 0.477, 10.171], [2.183, 0.738, 10.178], [9.773, 9.596, 7.144], [8.758, 3.194, 4.612], [1.181, 5.08, 4.771], [6.12, 6.05, 5.142], [3.507, 4.38, 5.872], [6.461, 7.893, 1.0], [9.687, 2.991, 2.342], [0.443, 1.092, 1.312], [3.647, 1.052, 1.546], [4.237, 6.039, 0.369], [0.637, 1.283, 8.167], [3.972, 10.062, 5.021], [4.016, 2.526, 4.26], [6.996, 10.18, 8.064], [9.379, 5.613, 5.504], [6.968, 2.186, 8.668], [8.476, 8.358, 4.666], [2.592, 8.32, 8.871], [1.69, 4.315, 10.283], [3.825, 5.037, 2.676], [9.073, 1.871, 6.718], [1.693, 3.039, 2.534], [3.68, 2.689, 8.493], [6.299, 4.966, 1.827], [0.584, 8.016, 3.976], [7.105, 5.701, 9.943], [1.614, 10.082, 6.369], [3.039, 8.868, 2.71], [7.223, 10.533, 5.427], [1.172, 7.364, 0.508], [7.457, 2.711, 0.982], [0.197, 9.429, 9.793], [9.282, 5.078, 0.209]], "Si": [[10.442, 8.231, 0.516], [3.946, 9.061, 9.348], [5.271, 7.386, 5.075], [4.721, 4.735, 1.375], [7.15, 0.669, 9.214]], "Sn": [[4.818, 8.447, 1.871], [7.875, 6.489, 1.133], [2.06, 6.235, 9.877], [10.336, 6.135, 3.699], [3.98, 0.766, 3.524], [7.94, 8.951, 6.582], [7.452, 5.43, 6.413], [7.047, 0.853, 1.559], [0.87, 8.726, 7.892], [2.323, 8.781, 4.801], [7.403, 1.881, 5.474], [10.086, 3.76, 6.143], [9.736, 9.21, 3.305], [0.26, 3.945, 1.022], [4.033, 1.656, 10.23], [0.357, 1.744, 3.279], [2.733, 4.027, 3.947], [7.783, 3.67, 2.797], [2.083, 10.378, 1.372], [0.037, 0.686, 6.332], [4.854, 3.372, 6.923], [10.542, 0.829, 10.003], [5.276, 6.164, 9.242]], "Zn": [[6.943, 9.473, 3.802], [1.639, 2.998, 8.639]]}}, "run_times": ["r²SCAN response to a field in our DFT code, 4 runs (98 to 100 atoms): 28 to 35 s each on one H100."]}